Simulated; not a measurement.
{"material": "amorphous Fe₇₂B₂₀Co₈", "nominal_atomic_percent": {"B": 20.0, "Co": 8.0, "Fe": 72.0}, "how_its_cells_were_made": "The learned potential PET-OMat-S 1.0 cooled 4 melts of about 100 atoms (starting temperature 2600 to 2700 K) at 72 to 75 K/ps, with its pressure corrected to DFT's, to 45% of their starting temperature, and then to 300 K in a few ps. VASP, in r²SCAN at one k-point, with collinear spin from a ferromagnetic start, then relaxed each glass's atoms and volume at 0 K. So fast a quench leaves more disorder than a real glass has, and the composition may really crystallise or unmix.", "cell": "Number 4 of 4. One cell's values scatter about the glass's.", "atoms_in_the_cell": {"B": 20, "Co": 8, "Fe": 72}, "structure": {"method": "A learned potential's quench, relaxed in r²SCAN by VASP.", "cubic_cell_side_angstrom": 10.155, "positions_angstrom": {"B": [[0.68, 2.73, 8.5], [8.76, 5.0, 6.72], [0.12, 8.17, 6.28], [9.11, 9.33, 2.93], [8.98, 0.17, 8.84], [8.7, 3.01, 3.65], [4.71, 8.43, 7.23], [0.96, 0.87, 1.08], [3.82, 7.74, 4.06], [7.32, 9.5, 8.63], [8.23, 4.47, 2.7], [5.1, 3.98, 5.47], [0.1, 8.13, 2.1], [5.24, 1.21, 7.39], [5.08, 9.9, 1.96], [1.4, 7.22, 9.05], [8.14, 0.82, 6.03], [2.75, 4.52, 9.98], [1.45, 7.57, 7.29], [1.84, 0.46, 4.71]], "Co": [[0.13, 8.65, 8.57], [2.58, 3.45, 8.28], [4.09, 8.42, 0.83], [0.52, 4.0, 6.81], [5.55, 1.4, 0.9], [7.36, 1.42, 7.9], [9.73, 1.48, 7.31], [4.88, 5.79, 4.41]], "Fe": [[3.34, 7.24, 6.21], [5.61, 7.92, 2.74], [10.03, 5.88, 2.62], [1.33, 4.03, 4.14], [7.35, 6.27, 3.58], [1.41, 9.76, 6.82], [3.85, 10.06, 6.14], [7.49, 0.8, 0.03], [5.17, 9.83, 8.75], [6.33, 9.79, 6.54], [3.27, 0.57, 0.7], [4.13, 2.73, 6.81], [0.81, 6.13, 5.83], [7.54, 2.58, 1.89], [5.99, 4.42, 1.96], [1.89, 8.48, 4.82], [4.72, 4.74, 9.36], [5.47, 9.9, 4.17], [8.65, 9.32, 7.07], [6.41, 8.84, 0.4], [6.71, 3.72, 4.13], [9.4, 1.23, 2.37], [2.96, 4.52, 5.84], [5.94, 1.83, 5.53], [8.84, 3.66, 8.32], [9.83, 9.97, 4.98], [9.43, 2.18, 10.1], [1.84, 2.59, 0.23], [4.15, 6.08, 2.12], [2.11, 7.56, 2.41], [8.37, 2.93, 5.88], [8.5, 7.07, 6.16], [4.94, 2.27, 9.11], [6.33, 6.4, 0.58], [7.17, 10.04, 2.3], [2.9, 8.63, 8.47], [5.62, 7.73, 5.4], [3.44, 1.9, 4.65], [7.65, 8.69, 4.41], [2.39, 5.74, 7.99], [3.82, 3.91, 3.47], [7.73, 1.23, 4.1], [4.72, 7.16, 9.02], [8.53, 5.09, 0.55], [6.88, 3.46, 9.86], [6.36, 3.53, 7.33], [2.08, 2.02, 2.66], [9.83, 6.18, 8.16], [1.76, 1.97, 6.42], [0.21, 2.06, 4.57], [6.9, 5.38, 5.83], [0.66, 4.6, 9.65], [0.15, 6.9, 0.49], [8.23, 7.61, 9.44], [2.45, 6.07, 4.06], [0.99, 9.88, 2.83], [1.6, 8.89, 0.52], [2.04, 4.78, 1.82], [0.97, 0.62, 9.14], [9.4, 9.58, 0.7], [9.18, 4.85, 4.63], [9.86, 7.67, 4.1], [3.34, 9.78, 3.2], [3.14, 0.98, 8.27], [2.76, 6.52, 0.17], [4.01, 3.3, 1.08], [5.27, 1.84, 3.06], [7.22, 5.56, 8.42], [4.85, 5.55, 7.05], [6.65, 7.71, 7.63], [8.18, 7.67, 1.88], [10.1, 3.49, 2.06]]}}, "density": {"method": "The volume that VASP's r²SCAN gave after the learned potential's quench.", "known_error": "Against 31 measured amorphous metals it was 3% high on average, and its root-mean-square error in a change was 9%.", "g_per_cm3": 7.47}}